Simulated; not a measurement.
{"formula": "Ba2Pd4AgGa3", "space_group": "P-4m2", "property": "optical response and colour of a metal", "method": {"name": "r²SCAN", "program": "dft", "known_error": "In our tests on 21 metals, its reflectance near 633 nm missed the measured one by 4 percentage points in the median, but by 19 to 28 in copper, TiN and AuAl₂, and in an earlier test by 38 in VN."}, "notes": ["The spectrum is that of independent particles, without local fields or spin–orbit coupling. The free electrons' damping isn't calculated, but taken as 0.1 eV. The transitions between bands are smeared by 0.1 eV, and their lifetimes, which would smooth peaks and dips, are left out.", "A reflectance is a flat surface's at normal incidence, and the colour is that of its mirror reflection in daylight. They and ε are means over polarisations. The film is free-standing and has that mean ε, and the sunlight is AM1.5G. The sphere is far smaller than the wavelength, and a value for a range is a mean over photon energy.", "The lowest plasmon is taken as the first energy at which ε₁ rises through zero with an ε₂ under 2, or under 5 if that zero is sharp. The strongest peak of energy loss can lie far higher. Over 8 eV ε₁ often grazes zero, so the plasmon can be many eV wide, and another zero could have counted. Its energy hasn't been tested against measurement."], "structure": {"cell": {"a": 4.536, "c": 10.478}, "sites": [["Ba", "2g", 0, 0.5, 0.248], ["Pd", "1a", 0, 0, 0], ["Pd", "1b", 0.5, 0.5, 0], ["Pd", "2g", 0, 0.5, 0.6416], ["Ag", "1c", 0.5, 0.5, 0.5], ["Ga", "1d", 0, 0, 0.5], ["Ga", "2g", 0, 0.5, 0.8886]], "relaxed_in": "r²SCAN", "starting_structure": "a calculated one from the Alexandria database"}, "values": {"unscreened_plasma_energy_of_free_electrons_eV": 4.28, "least_unscreened_plasma_energy_over_polarisations_eV": 3.07, "polarisation_of_plasmon_and_onset": "across c", "lowest_plasmon_eV": 10.88, "interband_onset_eV": null, "reflectance_percent": {"450 nm": 44, "550 nm": 58, "633 nm": 57, "650 nm": 58}, "permittivity_at_633_nm": {"ε1": -5.4, "ε2": 13}, "interband_ε2": {"0.5 eV": 58, "0.75 eV": 48, "1 eV": 33, "1.25 eV": 21, "1.5 eV": 19, "2 eV": 13, "3 eV": 8.2, "5 eV": 4.4}, "plasmonic_quality_−ε1/ε2_at_633_nm": 0.42, "colour_CIELAB": {"L*": 80, "a*": -2, "b*": 13, "C*": 13}, "sunlight_absorbed_by_an_opaque_piece_percent": 37, "daylight_through_a_10_nm_film_percent": 38, "width_of_hyperbolic_range_eV": 0.0, "absorption_of_a_small_sphere_in_water_um2_per_um3": {"400 to 700 nm": 28, "700 to 1350 nm": 6.0}, "mean_interband_ε2_from_800_to_2500_nm": 34}, "ground_state": {"method": "r²SCAN", "program": "dft", "energy_above_hull_meV_per_atom": 74, "magnetic_order": "none"}, "notes_on_the_results": {"notes": ["The free electrons' plasma energy is 4.28 eV (4.8 across c and 3.1 along c). The plasmon is given for light polarised across c, where the crystal conducts best. That polarisation's ε₁ first rises through zero at 6.01 eV, but with an ε₂ of 3.4 that is too damped to count as a plasmon. With such a loss a zero counts only if its width is under a fifth of its energy, and this one's width is more than that energy. The lowest zero that is sharp, or has little loss, is the plasmon at 10.88 eV.", "For light polarised across c, the ε₂ of the transitions between bands is already over 1 at 0.3 eV, the lowest energy that is looked at, so no onset is given. A clear window, in which it stays under 1 just above the plasmon, is looked for only where the plasmon lies under 5 eV.", "At 633 nm, depending on the polarisation, it reflects 56% across c and 61% along c, a contrast of 5 points.", "The absorption of a small sphere of it in water has no strong, clear peak between 0.5 and 5 eV, but rises to 75 μm² per μm³ by 5 eV. The sphere's plasmon needs ε₁ near −3.5 and a small ε₂.", "From 6.01 eV to 6.38 eV, ε₁ is negative for one polarisation and positive for another, and that is the widest of several such stretches. But to count as hyperbolic it has to be larger in size than ε₂ in both, and no such range is 0.05 eV wide. Within that stretch it comes nearest at 6.27 eV, where ε is 0.21 + 3.1i across c and −0.18 + 2.8i along c."]}, "run_times": {"this_property": ["r²SCAN single point with independent-particle optics (10 atoms, 294 k-points, 147-point k-mesh for the optics, 171 bands, k·p interpolation between the k-points): 2.4 min on 4 vCPUs (AMD EPYC)."]}}